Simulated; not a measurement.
{"compound": "Sb4O6", "formula": "O6Sb4", "g_per_mol": 583.0, "smiles": "[O]1[Sb]2[O][Sb]3[O][Sb]1[O][Sb]([O]2)[O]3", "crystal": "The start is a measured structure (Svensson, 1975, doi:10.1107/S0567740875006759; COD 9007609). As it's used here, it's in Fd-3m and is made of molecules, with 2 O6Sb4 in a primitive cell.", "method": "Plane-wave PAW DFT in VASP 6.6.1, at 520 eV, without spin–orbit coupling. rev-vdW-DF2 relaxed the crystal, with its cell and in its starting symmetry unless a mode at Γ proved clearly unstable, and the free molecule. r²SCAN-D4, r²SCAN+rVV10 and, in all but the dearest crystals, PBE0-D4 are single points on those structures. The compound is taken to stay this crystal and to evaporate whole: melting, other crystal forms, the loss of a ligand and decomposition weren't calculated, so a value doesn't show that it can be sublimed. Each molecule is in a cube that keeps it over 9 Å from its images, with a dipole correction. The crystal's k-mesh is 2×2×2 for its energies, in a primitive cell of 7.9×7.9×7.9 Å. PBE0's exact exchange is cut off at 7 Å in both phases. No larger or smaller molecule was tried in the vapour. Every method shares rev-vdW-DF2's harmonic vibrations. The crystal has no thermal expansion or disorder, which overstates the entropy of sublimation and the pressure. The gas is ideal, with one conformer and any mirror image. Above its melting point the real pressure is the liquid's, which is lower. The vibrations come from finite differences, of 0.015 Å in the gas and 0.015 Å in the crystal, in a cell of 80 atoms at one k-point, with Phonopy and no dipole–dipole correction. Imaginary modes count as real, and none as under 8 cm⁻¹.", "known_errors": ["In a check against measurements, rev-vdW-DF2 met our marks for enthalpies and temperatures, but missed our mark for changes between like compounds. They're mostly halides, carbonyls, cyclopentadienyls and β-diketonates, with no amide or alkoxide. Some vibrations, single points and gases' shapes were redone after its first scores.", "On 69 measured crystals the enthalpy's mean error was 13% in rev-vdW-DF2, 13% in r²SCAN-D4, 19% in r²SCAN+rVV10 and 11% in PBE0-D4, with biases of +8%, +3%, +17% and +3%. Part of that is the measurements', as two of one compound differ by 13% on average, in the 39 that have several. In rev-vdW-DF2 the change between 92 like pairs was off by 14 kJ/mol (81% of its mean size), with the right sign in 40 of the 53 changes of 10 kJ/mol or more.", "On 29, the kelvins at which a measured pressure is reached were off by 8%, 12%, 8% and 12%, in that order of methods, and the pressures by a mean 1.0, 1.6, 1.0 and 1.7 powers of ten. For the 16 metal-organics, hypothetical packings included, log10 of the calculated pressure over the measured one averaged +1.2, +1.9, +0.1 and +2.4, and 9 M(acac)3's entropies of sublimation were 12 to 20% too high, which r²SCAN+rVV10's high enthalpies offset.", "Hypothetical packings were off by 24% in 25 enthalpies and 15% in 6 temperatures, in rev-vdW-DF2. The worst temperature, ZrBr4's, was off by -44%.", "A second DFT program, our DFT code, repeated 44 early crystals' static energies on the same structures. It differed by a mean 1.5% in r²SCAN+rVV10, but was always lower in rev-vdW-DF2: by 4 to 7% for compounds with carbon, and by up to 18% for halides.", "In small crystals, 680 eV (six tested) or finer grids (five) moved the static energies by 0.6% at most. Another 3 Å on the least vacuum and the mesh's least repeat (eleven) moved them by up to 0.3%, or 2% in SbI3. A larger cell for the vibrations moved six crystals' entropies by up to 1.6%, and their lowest optical modes by up to 7%, but in 39 whose first cell had forces of over 0.04 eV/Å it moved the entropy by up to 6%, and in 17 of those a low mode by 10 to 58%. ", "For a random 30 early molecules of over 35 atoms, a longer search of the gas's shapes, from another seed, gained at most 0.6 kJ/mol (0.3% of the static energy). "], "spin": {"net_unpaired_electrons": "0", "about": "No other spin of the crystal's own molecule was calculated."}, "sublimation": [{"change": "Sb4O6, crystal → Sb4O6, gas", "static_energy_kJ_per_mol": {"rev-vdW-DF2": 215.6, "r²SCAN-D4": 216.2, "r²SCAN+rVV10": 229.3, "PBE0-D4": 245.5, "range": "29.9 kJ/mol, 13% of their mean size"}, "enthalpy_at_298_K_kJ_per_mol": {"rev-vdW-DF2": 212.3, "r²SCAN-D4": 212.9, "r²SCAN+rVV10": 226.0, "PBE0-D4": 242.2, "range": "29.9 kJ/mol, 13% of their mean size"}, "entropy_at_298_K_and_1_bar_J_per_mol_K": 199, "zero_point_change_kJ_per_mol": -0.5}], "vapour_pressure_over_the_crystal": {"°C": [25, 550, 600, 650], "log10_Pa": {"rev-vdW-DF2": [-21.8, 1.6, 2.3, 2.9], "r²SCAN-D4": [-21.9, 1.5, 2.3, 2.9], "r²SCAN+rVV10": [-24.2, 0.7, 1.5, 2.2], "PBE0-D4": [-27.0, -0.3, 0.5, 1.2], "range": [5.2, 1.9, 1.8, 1.7]}, "K_at_which_it_is_133_Pa_(1_Torr)": {"rev-vdW-DF2": 862, "r²SCAN-D4": 864, "r²SCAN+rVV10": 920, "PBE0-D4": 990, "range": "128 K, 14% of their mean size"}}, "parts_of_the_first_static_energy_kJ_per_mol": {"parting_the_rigid_molecules_in_rev-vdW-DF2": 238.8, "their_relaxing_in_the_gas_in_rev-vdW-DF2": -23.1, "the_D4_term_of_r²SCAN-D4": 77.2, "the_D4_term_of_PBE0-D4": 177.1}, "in_rev-vdW-DF2": {"mean_bonds_Å": {"measured": {"Sb–O": 1.977}, "relaxed_crystal": {"Sb–O": 2.015}, "gas": {"Sb–O": 1.982}}, "crystal": {"density_g_per_cm3": 5.595, "short_contacts_between_molecules_Å": {"Sb···O": 2.88, "Sb···Sb": 3.94, "O···O": 2.94}, "lowest_optical_modes_at_Γ_cm-1": "55 55 55 69 69 69 85 85 85 111 111 130", "space_group": "Fd-3m", "hall_symbol": "F 4d 2 3 -1d", "cell_Å_and_degrees": [11.145, 11.145, 11.145, 90.0, 90.0, 90.0], "fractional_sites": "Sb 0.3832 0.3832 0.3832; O 0.0000 0.0000 0.3097"}, "gas": {"Sb4O6": {"search": "The learned potential OrbMol-v2 relaxed 8 shaken starts, with any groups turned, and no other isomer tried. DFT relaxed the shape that it has in the crystal's start, and the potential's lowest. They ended within 0.3 kJ/mol.", "dipole_D": 0.03, "symmetry_within_0.3_Å": {"symmetry_number": 12}, "lowest_modes_cm-1": "118 118 143 143 143 164 164 164 267 269 269 269", "structure_Å": "Sb 0.583 -0.456 -2.065; Sb 0.413 2.111 0.427; Sb 1.146 -1.263 1.379; Sb -2.142 -0.392 0.259; O 0.832 1.382 -1.368; O 1.444 -1.436 -0.573; O 1.303 0.709 1.509; O -1.303 -0.709 -1.509; O -1.444 1.436 0.573; O -0.832 -1.382 1.368"}}}, "run_times": ["r²SCAN single point on a molecule, to choose its spin, in VASP (10 atoms): 60 s on 16 vCPUs (AMD EPYC).", "rev-vdW-DF2 relaxation of a crystal and its cell in VASP (20 atoms): 72 s on 16 vCPUs (AMD EPYC).", "rev-vdW-DF2 force constants of a crystal by finite differences in VASP (80 atoms): 272 s on 16 vCPUs (AMD EPYC).", "phonons and free energies from the force constants, in Phonopy (20 atoms): 3 s on 4 vCPUs (AMD EPYC).", "single points on a crystal, up to r²SCAN+rVV10, in VASP (20 atoms): 71 s on 16 vCPUs (AMD EPYC).", "single points on a crystal, up to PBE0, in VASP (20 atoms): 539 s on 16 vCPUs (AMD EPYC).", "rev-vdW-DF2 single point on a molecule in its crystal's shape, in VASP (10 atoms): 75 s on 16 vCPUs (AMD EPYC).", "a search of a molecule's shapes, with the learned potential OrbMol-v2 (10 atoms): 16 s on 8 vCPUs (AMD EPYC).", "rev-vdW-DF2 relaxation of a molecule in VASP, 2 runs (10 atoms): 127 to 222 s each on 16 vCPUs (AMD EPYC).", "rev-vdW-DF2 force constants of a molecule by finite differences in VASP (10 atoms): 387 s on 16 vCPUs (AMD EPYC).", "single points on a molecule, up to r²SCAN+rVV10, in VASP (10 atoms): 160 s on 16 vCPUs (AMD EPYC).", "single points on a molecule, up to PBE0, in VASP (10 atoms): 95 s on 16 vCPUs (AMD EPYC)."]}